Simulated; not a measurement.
{"formula": "CaIrO3", "space_group": "P6_322", "property": "surface energy and work function", "of": {"face": "(0 0 0 1)", "termination": "half a plane of O, with CaIr at 1.29 Å beneath it as cut"}, "method": {"name": "r²SCAN on a slab", "program": "dft", "known_error": "In our r²SCAN tests, work functions were 0.2 eV too low on average and up to 0.7 (37 faces of 16 crystals), and five elements' mean surface energies within 21% of measurement; compounds' are untested."}, "notes": ["The surface stress is rough: in our test on one face of a metal, it went from 0.8 to 1.9 N/m with the mesh and the thickness.", "The cut leaves half of one plane on each side, and a face that ends in a whole plane can have very different values.", "The cut breaks 11.5 Ca–O (2.37 Å) and 11.5 Ir–O (2.02 Å) bonds per nm², for the two new faces together.", "The slab is bare and stoichiometric. A learned potential (PET-OMat) chose its cut and starting positions, from which r²SCAN relaxed it. A reconstruction may have been missed, and no other thickness was tried.", "The values leave out spin–orbit coupling.", "The remaining notes are on the crystal's structure and ground state.", "Without a U, r²SCAN can turn an insulating oxide or halide with moments into a metal.", "r²SCAN can give a metal moments that are too large, or that the real one lacks, and can choose the wrong order."], "caution": "Some of these results are doubtful; see the notes after them.", "structure": {"cell": {"a": 5.49, "c": 5.179}, "sites": [["Ca", "2c", "1/3", "2/3", 0.25], ["Ir", "2b", 0, 0, 0.25], ["O", "6g", 0.7167, 0, 0]], "relaxed_in": "r²SCAN", "starting_structure": "a calculated one from the Alexandria database", "slab": {"atoms": 40, "thickness_A": 10.4, "surface_cell": {"a": 5.49, "b": 9.51, "gamma": 90.0}}}, "values": {"surface_energy_J_per_m2": 1.56, "work_function_eV": null, "tensile_surface_stress_averaged_over_directions_N_per_m": 0.5, "outer_atoms_move_out_from_slab_middle_A": {"O": {"least": -0.28, "greatest": 0.7}}}, "ground_state": {"method": "r²SCAN", "program": "dft", "energy_above_hull_meV_per_atom": 84, "magnetic_order": "ferromagnetic", "kind_of_order_is_decided_in_this_method": false}, "notes_on_the_results": {"notes": ["The crystal has next to no gap, but the slab has one of 0.59 eV, and its Fermi level is taken at the middle of that. So its levels are unreliable, and aren't given as values.", "By its gap, even the slab's middle seems to have lost the crystal's carriers. So the surface energy and stress may depend on the slab's thickness, and needn't be a thick crystal's.", "Relaxing moves O atoms by up to 1.6 Å, so the values are of a face that has rearranged, and may no longer end as it was cut.", "The slab loses the crystal's weak moments, of up to 0.22 μB, so its energy is counted from the crystal without them. A run can lose moments even where they would lower its energy, so a slab with moments may be lower.", "The remaining notes are on the crystal's structure and ground state.", "The crystal lies 84 meV per atom above another structure of this formula, a measured one (COD 9010357) in space group Cmcm.", "The magnetic order is undecided, since the lowest states are too close to rank with confidence.", "The Ir ions lie on a symmetry axis and, by a rough count from the net moment, may have their d level partly filled, and no run started from a Jahn–Teller distortion that alternates from ion to ion. So r²SCAN could have missed a gap that needs such a distortion, or an order of the orbitals or charges.", "The moments vanish in a run with spin–orbit coupling, so the magnetic order that is given may exist only without it."]}, "run_times": {"this_property": ["The learned potential PET-OMat, first guess at the structure, which DFT may not use (10 atoms): 9 s on 4 vCPUs (AMD EPYC).", "The learned potential PET-OMat, screening and relaxations of candidate slabs, 3 runs (at most 96 atoms): from 1.8 min (1 face) to 4.7 min (12 faces) on 16 vCPUs, summing to 9.9 min.", "r²SCAN relaxation in a fixed cell, 4 runs (spin-polarised, cell with vacuum): from 1.7 min (40 atoms, 28 k-points, 5 steps) to 8.9 min (40 atoms, 28 k-points, 24 steps) on 16 vCPUs (AMD EPYC), summing to 21 min.", "r²SCAN single point, 10 runs: from 45 s (20 atoms, 780 k-points) to 3.0 min (40 atoms, 60 k-points, spin-polarised, cell with vacuum) on 16 vCPUs (AMD EPYC), summing to 15 min.", "r²SCAN single point with band energies (40 atoms, 60 k-points, bands at 18 k-points, spin-polarised, cell with vacuum): 3.8 min on 16 vCPUs (AMD EPYC).", "Together these used 13 vCPU-hours.", "These runs were for 3 cuts of its faces together."]}}